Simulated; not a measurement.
{"formula": "Co3ZnC", "space_group": "Pm-3m", "property": "surface energy and work function", "of": {"face": "(1 0 0)", "terminations": ["CoZn, with Co2C at 1.86 Å beneath it as cut", "Co2C, with CoZn at 1.86 Å beneath it as cut"]}, "method": {"name": "r²SCAN on a slab", "program": "dft", "known_error": "In our r²SCAN tests on four faces of Fe and Ni, work functions were 0.25 to 1.0 eV too low, and Fe's mean surface energy matched measurement; other magnets' are untested."}, "notes": ["The slab was started in the crystal's magnetic order, and no other was tried at the face.", "The surface stress is rough: in our test on one face of a metal, it went from 0.8 to 1.9 N/m with the mesh and the thickness.", "The moments are sizes, for each element's outermost atoms, however deep those lie. Each is within a sphere whose radius is about 0.4 of its atom's shortest bond, so a change in that bond at the face changes the value by that alone.", "The slab's two sides differ, so its energy and stress are their means, and any pair of numbers is in the order of the terminations.", "The slab is bare and stoichiometric. A learned potential (PET-OMat) chose its cut and starting positions, from which r²SCAN relaxed it, with its middle held. A reconstruction may have been missed, and no other thickness was tried.", "The remaining notes are on the crystal's structure and ground state.", "r²SCAN puts the magnetic metals Cr, Fe and Co too low in energy beside many of their compounds, so one that has been made can seem unstable, most of all where that element is among its competing phases.", "r²SCAN can give a metal moments that are too large, or that the real one lacks, and can choose the wrong order."], "caution": "The crystal's structure or ground state is in some doubt; see the notes after the results.", "structure": {"cell": {"a": 3.722}, "sites": [["Co", "3c", 0, 0.5, 0.5], ["Zn", "1a", 0, 0, 0], ["C", "1b", 0.5, 0.5, 0.5]], "relaxed_in": "r²SCAN", "starting_structure": "a calculated one from the Materials Project", "slab": {"atoms": 60, "thickness_A": 11.2, "surface_cell": {"a": 5.28, "b": 10.5, "gamma": 90.0}}}, "values": {"mean_surface_energy_J_per_m2": 1.88, "work_function_eV": [4.54, 4.96], "mean_tensile_surface_stress_averaged_over_directions_N_per_m": 2.2, "outer_atoms_move_out_from_slab_middle_A": [{"Co": 0.0, "Zn": -0.04}, {"Co": -0.12, "C": 0.1}], "moment_within_spheres_of_topmost_atoms_μB": [{"Co": 1.51}, {"Co": 1.25}], "their_moment_within_spheres_in_the_crystal_μB": [{"Co": 1.01}, {"Co": 1.01}]}, "ground_state": {"method": "r²SCAN", "program": "dft", "energy_above_hull_meV_per_atom": 131, "magnetic_order": "antiferromagnetic"}, "notes_on_the_results": {"notes": ["The cut breaks 28.9 Co–Co (2.61 to 2.65 Å), 28.9 Co–Zn (2.62 to 2.64 Å) and 7.2 Co–C (1.85 to 1.87 Å) bonds per nm², for the two new faces together.", "The remaining notes are on the crystal's structure and ground state.", "In its magnetic order, a distortion strains the crystal by up to 0.5%, which is averaged out in the structure that is given."]}, "run_times": {"this_property": ["The learned potential PET-OMat, first guess at the structure, which DFT may not use (20 atoms): 8 s on 4 vCPUs (Intel Xeon).", "The learned potential PET-OMat, screening and relaxations of candidate slabs, 3 runs (at most 96 atoms): from 48 s (1 face) to 60 s (3 faces) on 16 vCPUs (AMD EPYC), summing to 2.7 min.", "r²SCAN relaxation in a fixed cell, 5 runs (spin-polarised, cell with vacuum): from 71 s (40 atoms, 49 k-points, 6 steps) to 7.8 min (80 atoms, 16 k-points, 6 steps) on 16 vCPUs (AMD EPYC), summing to 23 min.", "r²SCAN single point, 9 runs (spin-polarised): from 60 s (20 atoms, 968 k-points) to 7.9 min (80 atoms, 36 k-points, cell with vacuum) on 16 vCPUs (AMD EPYC), summing to 41 min.", "Together these used 18 vCPU-hours.", "These runs were for 5 cuts of its faces together."]}}